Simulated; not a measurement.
{"material": "Fm-3m CoSi₂(111) on Fm-3m Ag(111)", "family": "joints between two conductors", "design": {"substrate": "Ag", "film": "CoSi2", "fit": 1}, "method": "One abrupt interface between two stoichiometric slabs in vacuum, at 0 K, with the film strained to the substrate. Indices are on the axes of each space group's standard setting. Each crystal was relaxed beforehand in r²SCAN+rVV10 in VASP. The learned potential PET-MAD ranked its faces and endings, and with D3 chose the arrangement, and but for magnetic metals and some other magnets set the film's thinning and inner displacements and each slab's far face, which DFT holds as they are. r²SCAN+rVV10 in our DFT code (PAW, 480 eV, dipole correction) relaxed up to 6 Å on each side of the interface, and the same atoms of each slab alone, for up to three pairs of endings. The values are those of the pair with the highest work of separation less the cost of its two cuts, which is the potential's less what the bare slabs gain in DFT.", "check_against_measurements": {"summary": "The works were compared with published values for 30 pairs. The 6 pairs of solid elements, whose values rest on estimated surface energies, were 0.27 J/m² off (root mean square), but the 24 of a metal on a carbide, nitride or boride, mostly measured as liquid drops and then raised by 28% (the median by which the solid metals' calculated surface energies exceed their liquids' measured surface tensions), were 1.3 J/m² too high on average, and their differences hardly beat predicting none (1.15 against 1.26 J/m²). The work functions of 41 faces, nearly all of elements, were 0.31 eV off, and 0.11 eV too low on average. Works between other compounds, and the distance, are unchecked. About a fifth of the library was added after this comparison: most of its magnets, ordered alloys and semimetals, every crystal of over 24 atoms, and those with Pr, Nd or a noble gas.", "properties": {"work of separation": {"bar": "missed, with an error in a change of 1.18 J/m², against a bar of 0.45 and 1.44 for predicting no change", "least_change_taken_as_resolved": "1.45 J/m²"}, "contact potential": {"bar": "missed, with an error in a change of 0.41 eV, against a bar of 0.30 and 0.82 for predicting no change", "least_change_taken_as_resolved": "0.45 eV"}}}, "warnings": ["Nothing tests how far the two crystals would react in time, or whether this interface could be grown. Other faces, endings or oxygen contents can give very different values."], "substrate": {"formula": "Ag", "space_group": "Fm-3m", "lattice_lengths_A": [4.083, 4.083, 4.083], "face": "(111)", "cells_in_the_ending": 1, "outer_planes_before_relaxing": "Ag, Ag at 2.4 Å", "bare_work_function_eV": 4.51}, "film": {"formula": "CoSi2", "space_group": "Fm-3m", "lattice_lengths_A": [5.308, 5.308, 5.308], "face": "(111)", "cells_in_the_ending": 1, "outer_planes_before_relaxing": "Si, Co at 0.8 Å, Si at 1.5 Å", "on_the_relaxed_bare_face": "each element's outermost atom lies at a depth of 0.0 Å for Si and 0.6 Å for Co", "note": "The lattice lengths are the unstrained crystal's, and the bare levels the strained film's.", "bare_work_function_eV": 5.17}, "fit": "4 cells of CoSi₂(111) on 7 of Ag(111), with [1-10] along [2-31], in 50.5 Å² and 83 atoms; the film is strained by +1.8% and +1.8% in the plane and −1.0% along its normal", "values": {"work_of_separation_J_per_m2": 2.31, "shortest_distance_across_A": 2.45, "contact_potential_eV": 0.67}, "standard_errors": {}, "definitions": {"work_of_separation_J_per_m2": "The energy to part the interface into two relaxed slabs, with the film still strained.", "shortest_distance_across_A": "The shortest distance between an atom of the substrate and one of the film.", "contact_potential_eV": "The film's work function less the substrate's, on the bare faces that join."}, "search": ["the learned potential PET-MAD, with D3's dispersion, relaxed 32 placings, and has a work of separation of 2.30 J/m² for this one", "CoSi₂ ends, before relaxing and in one cell of its face, in Si, Co at 0.8 Å, Si at 1.5 Å"], "other_endings": [], "bonding": "shortest distance across 2.45 Å (Si–Ag, the film's atom first); contacts within 1.17 times their covalent radii and 0.7 Å of both atoms' shortest: Si–Ag 17.8 per nm² at 2.45–2.99 Å, Co–Ag 13.9 per nm² at 2.71–3.11 Å", "structure": {"cell_A": [[-1.443, 7.5, 0.0], [-5.774, -5.0, 0.0], [0.0, 0.0, 35.84]], "symbols": "Ag Ag Ag Ag Ag Ag Ag Ag Ag Ag Ag Ag Ag Ag Ag Ag Ag Ag Ag Ag Ag Ag Ag Ag Ag Ag Ag Ag Ag Ag Ag Ag Ag Ag Ag Si Co Si Si Co Si Si Co Si Si Co Si Si Co Si Si Co Si Si Co Si Si Co Si Si Co Si Si Co Si Si Co Si Si Co Si Si Co Si Si Co Si Si Co Si Si Co Si", "substrate_atoms": 35, "positions_from_the_learned_potential_A": [[-4.33, -0.83, 7.04], [-4.33, -2.5, 9.4], [-2.89, -1.67, 11.75], [-4.34, -0.8, 14.12], [-4.38, -2.5, 16.36], [-5.77, 1.67, 7.04], [-5.77, -0.0, 9.4], [-4.33, 0.83, 11.75], [-5.76, 1.66, 14.06], [-5.78, 0.07, 16.54], [-2.89, 1.67, 7.04], [-2.89, -0.0, 9.4], [-1.44, 0.83, 11.75], [-2.85, 1.66, 14.11], [-2.89, 0.03, 16.57], [-4.33, 4.17, 7.04], [-4.33, 2.5, 9.4], [-2.89, 3.33, 11.75], [-4.34, 4.18, 14.06], [-4.3, 2.56, 16.34], [-5.77, -3.33, 7.04], [-7.22, 2.5, 9.4], [-5.77, 3.33, 11.75], [-5.78, -3.34, 14.07], [-7.18, 2.45, 16.37], [-1.44, 4.17, 7.04], [-1.44, 2.5, 9.4], [-5.77, -1.67, 11.75], [-1.44, 4.17, 14.15], [-1.38, 2.49, 16.54], [-1.44, -0.83, 7.04], [-2.89, 5.0, 9.4], [-1.44, 5.83, 11.75], [-1.47, -0.86, 14.12], [-2.95, 4.98, 16.52], [-5.06, -0.35, 28.8], [-5.78, -2.43, 28.2], [-3.61, -2.02, 27.47], [-5.78, -2.42, 25.91], [-3.62, -2.01, 25.17], [-5.06, -0.34, 24.44], [-3.62, -2.01, 22.88], [-5.08, -0.34, 22.15], [-5.78, -2.42, 21.4], [-5.09, -0.35, 19.9], [-5.78, -2.42, 19.07], [-3.57, -1.94, 18.61], [-5.78, 3.4, 28.8], [-6.5, 1.32, 28.2], [-4.34, 1.74, 27.47], [-6.5, 1.33, 25.91], [-4.34, 1.74, 25.17], [-5.78, 3.41, 24.44], [-4.34, 1.75, 22.88], [-5.78, 3.41, 22.13], [-6.5, 1.33, 21.4], [-5.79, 3.41, 19.86], [-6.51, 1.32, 19.07], [-4.32, 1.68, 18.62], [-2.17, 2.15, 28.8], [-2.89, 0.07, 28.2], [-0.73, 0.49, 27.47], [-2.89, 0.08, 25.91], [-0.73, 0.49, 25.17], [-2.17, 2.16, 24.44], [-0.72, 0.5, 22.88], [-2.17, 2.18, 22.16], [-2.89, 0.08, 21.51], [-2.17, 2.19, 19.9], [-2.9, 0.08, 19.28], [-0.8, 0.51, 18.61], [-2.89, 5.9, 28.8], [-3.62, 3.82, 28.2], [-1.45, 4.24, 27.47], [-3.61, 3.83, 25.91], [-1.45, 4.24, 25.17], [-2.89, 5.91, 24.44], [-1.45, 4.25, 22.89], [-2.88, 5.9, 22.15], [-3.62, 3.83, 21.4], [-2.88, 5.89, 19.9], [-3.62, 3.82, 19.07], [-1.46, 4.24, 18.56]], "relaxed_positions_A": [[-4.33, -0.83, 7.04], [-4.33, -2.5, 9.4], [-2.89, -1.67, 11.75], [-4.33, -0.79, 14.11], [-4.37, -2.49, 16.36], [-5.77, 1.67, 7.04], [-5.77, -0.0, 9.4], [-4.33, 0.83, 11.75], [-5.75, 1.66, 14.07], [-5.78, 0.07, 16.54], [-2.89, 1.67, 7.04], [-2.89, -0.0, 9.4], [-1.44, 0.83, 11.75], [-2.84, 1.66, 14.11], [-2.88, 0.01, 16.55], [-4.33, 4.17, 7.04], [-4.33, 2.5, 9.4], [-2.89, 3.33, 11.75], [-4.33, 4.19, 14.07], [-4.29, 2.55, 16.34], [-5.77, -3.33, 7.04], [-7.22, 2.5, 9.4], [-5.77, 3.33, 11.75], [-5.78, -3.34, 14.07], [-7.19, 2.45, 16.36], [-1.44, 4.17, 7.04], [-1.44, 2.5, 9.4], [-5.77, -1.67, 11.75], [-1.44, 4.17, 14.15], [-1.37, 2.48, 16.54], [-1.44, -0.83, 7.04], [-2.89, 5.0, 9.4], [-1.44, 5.83, 11.75], [-1.46, -0.86, 14.11], [-2.94, 4.96, 16.53], [-5.06, -0.34, 28.83], [-5.78, -2.43, 28.23], [-3.62, -2.01, 27.5], [-5.78, -2.42, 25.94], [-3.62, -2.0, 25.2], [-5.06, -0.34, 24.47], [-3.62, -2.01, 22.9], [-5.07, -0.34, 22.18], [-5.78, -2.43, 21.43], [-5.08, -0.36, 19.92], [-5.78, -2.43, 19.1], [-3.57, -1.97, 18.62], [-5.78, 3.41, 28.83], [-6.51, 1.32, 28.23], [-4.34, 1.74, 27.5], [-6.5, 1.33, 25.94], [-4.34, 1.75, 25.2], [-5.78, 3.41, 24.47], [-4.34, 1.75, 22.9], [-5.78, 3.41, 22.15], [-6.5, 1.32, 21.42], [-5.78, 3.4, 19.88], [-6.51, 1.31, 19.1], [-4.32, 1.68, 18.63], [-2.18, 2.16, 28.83], [-2.9, 0.07, 28.23], [-0.73, 0.49, 27.5], [-2.89, 0.08, 25.94], [-0.73, 0.5, 25.2], [-2.17, 2.16, 24.47], [-0.72, 0.49, 22.9], [-2.17, 2.17, 22.18], [-2.9, 0.07, 21.51], [-2.17, 2.17, 19.92], [-2.89, 0.07, 19.26], [-0.78, 0.5, 18.62], [-2.9, 5.91, 28.83], [-3.62, 3.82, 28.23], [-1.45, 4.24, 27.5], [-3.62, 3.83, 25.94], [-1.45, 4.25, 25.2], [-2.9, 5.91, 24.47], [-1.45, 4.24, 22.9], [-2.89, 5.9, 22.18], [-3.62, 3.82, 21.42], [-2.88, 5.89, 19.92], [-3.61, 3.81, 19.1], [-1.45, 4.23, 18.58]], "largest_force_eV_per_A": 0.012}, "run_times": ["structure search with the learned potential PET-MAD and D3 (83 atoms): 96 s on 16 vCPUs (AMD EPYC).", "r²SCAN+rVV10 relaxation of a slab in our DFT code, 3 runs (35 to 83 atoms): 44 to 360 s each on 16 vCPUs (AMD EPYC, Intel Xeon).", "r²SCAN+rVV10 single point of a slab in our DFT code, 3 runs (35 to 83 atoms): 51 to 259 s each on 16 vCPUs (AMD EPYC, Intel Xeon)."]}